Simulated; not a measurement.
{"formula": "RbLaSiSe4", "space_group": "P2_1/m", "property": "band gap", "method": {"name": "HSE06, without phonons or spin–orbit coupling, but for the values that name the coupling", "program": "dft", "known_error": "In our tests on 150 semiconductors to which it gave 1 to 4 eV, HSE06 missed the measured gap by 0.3 eV on average, and was up to about 1 eV too narrow in ionic ones."}, "notes": ["HSE06's band edges were sought on its k-mesh, at points where the ground state's bands lie at or near their edges, and where its own levels pointed to a narrower gap. So a place that symmetry doesn't fix is usually taken from those bands, and is only rough.", "In our tests on 16 gaps under 4 eV, HSE06 with the coupling was 0.2 eV narrower than measured on average, and it can be 1 eV narrower in an ionic crystal.", "Coordinates of k are in the reciprocal axes of the conventional cell."], "values": {"band_gap_eV": 2.89, "gap_type": "indirect", "valence_top_at": "Γ", "conduction_bottom_at": "near k = (0.46, 0, −0.14)", "least_direct_gap_eV": 3.04, "least_direct_gap_at": "near k = (0.42, 0, −0.16)", "band_gap_with_spin_orbit_eV": 2.84}, "structure": {"cell": {"a": 6.785, "b": 6.943, "c": 9.296, "beta": 108.66}, "sites": [["Rb", "2e", 0.2305, 0.25, 0.4338], ["La", "2e", 0.2667, 0.25, 0.9487], ["Si", "2e", 0.7057, 0.25, 0.8152], ["Se", "2e", 0.8975, 0.25, 0.0659], ["Se", "2e", 0.8996, 0.25, 0.6597], ["Se", "4f", 0.4871, 0.5062, 0.7746]], "relaxed_in": "r²SCAN+rVV10", "starting_structure": "a calculated one from the Alexandria database"}, "ground_state": {"method": "r²SCAN+rVV10", "program": "dft", "energy_above_hull_meV_per_atom": 0, "band_gap_eV": 2.45, "magnetic_order": "none"}, "notes_on_the_results": {"notes": ["The gap with spin–orbit coupling is HSE06's, less the 0.05 eV that the coupling takes from the gap in r²SCAN on this structure."]}, "run_times": {"this_property": ["HSE06 single point with band energies (14 atoms, 24 k-points, bands at 6 k-points): 32 s on 16 vCPUs (Intel Xeon).", "r²SCAN single point, 2 runs (14 atoms): 6 s (24 k-points) and 13 s (96 k-points) on 4 vCPUs (AMD EPYC).", "r²SCAN single point with band energies (14 atoms, 24 k-points, bands at 85 k-points): 18 s on 16 vCPUs (Intel Xeon).", "r²SCAN single point with band energies, 3 runs (14 atoms, 24 k-points): from 6 s (bands at 10 k-points) to 13 s (bands at 30 k-points) on 4 vCPUs (AMD EPYC), summing to 30 s.", "r²SCAN+SOC single point with band energies (14 atoms, 24 k-points, with a search for the band edges over many further k-points): 17 s on 16 vCPUs (Intel Xeon).", "Together these used 21 vCPU-minutes.", "Of these, the runs added for a study of the band edges with spin–orbit coupling (methods run: r²SCAN, r²SCAN+SOC) used 13 vCPU-minutes.", "A calculation may also rest on runs that weren't added for it."]}}